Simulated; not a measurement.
{"formula": "RbBaCu2F8", "space_group": "I-4", "property": "magnetic ground state among collinear orders", "method": {"name": "r²SCAN", "program": "dft", "known_error": "On oxides and halides that come out as metals without a U in our tests, it told rightly whether a magnet has a net moment or is an antiferromagnet in 25 of 44, and gave moments to 32 of 38 that have no magnetic order. Its competing phases and elements may have used any of our builds. Put on one zero, their energies agreed within 0.13 meV per atom in nine of ten, but about one magnetic run in fifty ended in another state."}, "notes": ["The moments are spins alone, and a site's is that within a sphere whose radius is about 0.4 of its atom's shortest bond.", "A label such as Cu1 counts that element's sites, in the structure's order.", "The polarisation is averaged over about 0.1 eV.", "Without a U, r²SCAN can turn an insulating oxide or halide with moments into a metal.", "r²SCAN can give a metal moments that are too large, or that the real one lacks, and can choose the wrong order."], "caution": "Some of these results are doubtful; see the notes after them.", "values": {"magnetic_order": "ferromagnetic", "kind_of_order_is_decided_in_this_method": false, "net_moment_μB_per_formula_unit": 1.0, "magnetisation_T": 0.064, "site_moments_μB": {"Cu1": 0.19, "Cu2": 0.6, "F2": 0.04}, "spin_polarisation_at_fermi_level_percent": 100, "whole_band_gap_of_the_insulating_spin_eV": 0.9, "list_of_orders": [{"order": "parallel spins", "energy_meV_per_magnetic_atom": 0}, {"order": "parallel spins with other moments on Cu", "energy_meV_per_magnetic_atom": 0.3}, {"order": "spins opposed in none of the Cu2–Cu2 pairs at 5.99 Å and all at 6.63 Å", "energy_meV_per_magnetic_atom": 0.4}, {"order": "spins opposed in half of the Cu2–Cu2 pairs at 5.99 Å and half at 6.63 Å", "energy_meV_per_magnetic_atom": 16.0}, {"order": "spins opposed in all of the Cu2–Cu2 pairs at 5.99 Å and half at 6.63 Å", "energy_meV_per_magnetic_atom": 18.7}]}, "structure": {"cell": {"a": 5.989, "c": 10.195}, "sites": [["Rb", "2a", 0, 0, 0], ["Ba", "2c", 0, 0.5, 0.25], ["Cu", "2b", 0, 0, 0.5], ["Cu", "2d", 0, 0.5, 0.75], ["F", "8g", -0.0199, 0.2953, 0.4889], ["F", "8g", 0.1211, 0.7846, 0.7614]], "relaxed_in": "r²SCAN", "starting_structure": "a calculated one from the Alexandria database"}, "ground_state": {"method": "r²SCAN", "program": "dft", "energy_above_hull_meV_per_atom": 109}, "notes_on_the_results": {"notes": ["By their coarse meshes of k-points, the list's energies can be several meV off.", "The magnetic order is undecided, since the lowest states are too close to rank with confidence. One of them has opposed spins and no net moment, and the values are for another.", "This is the lowest state found from 12 collinear starts. The list's distances and energies, per magnetic atom, are from rougher runs with fewer k-points, on the structure relaxed from parallel spins. With the full k-points, and relaxed only where that promised a gain, the best other state lies 0.7 meV per magnetic atom higher. The list leaves out the state without moments, which lies at +350. The atoms that count as magnetic here are half of the Cu.", "It is a half-metal, with its gap in the minority spin."]}}